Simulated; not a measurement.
{"formula": "TlBiTe2", "space_group": "R-3m", "property": "point defect", "of": {"defect": "interstitial H"}, "method": {"name": "DD-RSH-CAM supercell at one k-point, with the atoms held where r²SCAN+rVV10 left them after a search in PBEsol, and corrected for its size", "program": "VASP 6.6.1, with our DFT code for the band gap and the permittivities, and pydefect 0.10.1 for the correction", "known_error": "Hydrogen's levels were 0.13 eV from measured ones on average in eight semiconductors."}, "notes": ["Charges from +1 to −1 were calculated, in a supercell of 48 atoms whose images lie 12.2 Å apart. There, at one mean-value k-point, away from Γ, VASP relaxed ten defect structures with PBEsol, and then, with r²SCAN+rVV10, the best at each charge that the defect held. A relaxation stops, often at its first step in the second functional, once it is predicted to gain under 4 meV more in the first or 8 meV in the second, and that gain is counted. One that runs out of steps may have up to 50 meV left. The size correction (after Kumagai and Oba) uses a static permittivity of 65 to 114 by axis.", "VASP then ran DD-RSH-CAM on two of the defect's structures and on the perfect cell, with the atoms held. Those are the states that were stable in r²SCAN or might become so, and the hybrid hasn't tested any other charge. The valence-band top is the perfect cell's highest level, moved by r²SCAN's step from its k-point to the true top, and the gap of 0.5 eV is DD-RSH-CAM's by our DFT code. Spin–orbit coupling is left out, and may narrow that gap by up to about 1 eV. DD-RSH-CAM's share of exact exchange falls from 100% at short range to 4% at long range, which is the inverse of the crystal's electronic permittivity, and is half way between at 0.4 Å.", "Only its likeliest places were calculated, so a lower one may have been missed. Only the nearest neighbours are listed, so longer bonds may be left out.", "A shallow level's depth isn't the hybrid's own, since the model takes its mass and permittivity from the study in r²SCAN.", "The remaining notes are on the crystal's structure and ground state.", "Without spin–orbit coupling, the gap in r²SCAN+rVV10 of a compound of Pb, Bi or Po can be far wider than the real one, as it is in PbTe and Bi₂Te₃.", "With spin–orbit coupling a gap in r²SCAN+rVV10 is usually too narrow, so it needn't be nearer the real one than the gap without."], "structure": {"cell": {"a": 4.522, "c": 23.504}, "sites": [["Tl", "3a", 0, 0, 0], ["Bi", "3b", 0, 0, 0.5], ["Te", "6c", 0, 0, 0.242]], "relaxed_in": "r²SCAN+rVV10", "starting_structure": "a calculated one from the Materials Project"}, "values": {"host_band_gap_eV": 0.49, "stable_charges": [1, 0], "transition_levels": [{"charges": "+1/0", "above_valence_band_eV": 0.49, "below_conduction_band_eV": 0.0, "kind": "shallow donor"}]}, "ground_state": {"method": "r²SCAN+rVV10", "program": "our DFT code", "energy_above_hull_meV_per_atom": 0, "magnetic_order": "none"}, "notes_on_the_results": {"notes": ["As the Fermi level rises through the gap, the defect's charge goes from +1 to 0. (+1/0) is shallow: no deeper state of its electron was found, and a hydrogen-like model with a calculated band mass of 0.16 free-electron masses binds it by under 0.01 eV. No negative state was found to be stable in the gap (though the crossing (+1/−1) lies only 0.02 eV inside the conduction band).", "Counting from the valence-band top, the study from r²SCAN+rVV10's energies, in HSE06's gap of 0.7 eV, has (+1/−1) at 0.50 eV. That puts (+1/−1) 0.17 eV below HSE06's conduction-band bottom.", "At a charge of +1, it has 1 Te at 1.72 Å."]}, "run_times": {"this_property": ["Our DFT code, r²SCAN DFPT permittivity and Born charges with their ground state (4 atoms, 256 k-points, further k-points of its own for the field's response): 40 s on 16 vCPUs (Intel Xeon).", "Our DFT code, RPA@r²SCAN dielectric matrix at one q-point with its ground state (4 atoms, 4 k-points, 1,246 empty bands, 150 eV screening cutoff): 7 s on 16 vCPUs (AMD EPYC).", "Our DFT code, DD-RSH-CAM single point (4 atoms, 108 k-points): 13 s on 16 vCPUs (AMD EPYC).", "Our DFT code, DD-RSH-CAM's screened stand-in single point with band energies (4 atoms, 108 k-points, bands at 2 k-points): 20 s on 16 vCPUs (AMD EPYC).", "Our DFT code, r²SCAN single point, 2 runs (4 atoms): 7 s (64 k-points) and 10 s (256 k-points) on 4 vCPUs (AMD EPYC).", "Our DFT code, r²SCAN single point with band energies, 3 runs (4 atoms, 196 k-points): from 5 s (bands at 11 k-points) to 15 s (bands at 98 k-points) on 4 vCPUs (AMD EPYC), summing to 27 s.", "Our DFT code, HSE06 single point with band energies (4 atoms, 108 k-points, bands at 2 k-points): 33 s on 16 vCPUs (AMD EPYC).", "Our DFT code, r²SCAN single point with band energies (4 atoms, 196 k-points, bands at 4 k-points): 8 s on 4 vCPUs (Intel Xeon 6975P-C).", "Our DFT code, r²SCAN DFPT Γ-point phonons, permittivity and Born charges with their ground state (4 atoms, 256 k-points, further k-points of its own for the field's response): 3.3 min on 4 vCPUs (Intel Xeon Platinum 8175M).", "pydefect, finite-size charge corrections, 12 runs: 2 to 3 s each on 4 vCPUs, summing to 29 s.", "Its runs, timed or not, include those on the perfect crystal, and the semilocal search for the defect's structures."]}}